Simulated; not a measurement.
{"formula": "TiW5Cr6", "space_group": "Immm", "property": "orbital make-up of the electronic states", "method": {"name": "r²SCAN, with Löwdin's projections of the states", "program": "our DFT code", "known_error": "In our tests on 61 crystals, our DFT code and VASP agreed within 0.05 eV on a centre and 1 point on a share nine times in ten, but another choice of orbitals often changes a share by 10 to 60% of itself, and typically moves a centre by 0.1 eV, or by 0.3 for an early metal's d and 0.7 for a metal's p."}, "notes": ["Our DFT code projects the states on free atoms' orbitals, made orthogonal by Löwdin's method, and our own script averages over energy, so counts and shares are approximate.", "A shell's centre is the mean energy of the middle 80% of its filled states, over all its element's atoms, and its marks are the means around their 10% and 90% points. Its count includes its share of the bonds, so a formally empty shell has one too.", "Energies are from the Fermi level, and states are counted down to −17 eV. A shell may have gaps between its marks, so its centre is a mean and needn't be a level. Weight in a distant band can pull a mark far out, and the centre too.", "Densities of states are of both spins, and are converged to about 5%, except beside narrow peaks and in dips. Those at the Fermi level are averaged over about 0.1 eV, so beside a steep edge they take in its tail.", "The rest of the states lies in shells that aren't named, such as most elements' outer s, or in no orbital, as between the atoms. Most metals' empty p shells aren't projected on, so their neighbours' counts and shares take in part of that weight.", "These states are calculated without spin–orbit coupling, which would split W 5d.", "The remaining notes are on the crystal's structure and ground state.", "r²SCAN puts the magnetic metals Cr, Fe and Co too low in energy beside many of their compounds, so one that has been made can seem unstable, most of all where that element is among its competing phases.", "r²SCAN can give a metal moments that are too large, or that the real one lacks, and can choose the wrong order."], "caution": "The crystal's structure or ground state is in some doubt; see the notes after the results.", "structure": {"cell": {"a": 4.26, "b": 6.027, "c": 12.768}, "sites": [["Ti", "2a", 0, 0, 0], ["W", "2d", 0.5, 0, 0.5], ["W", "4i", 0, 0, 0.3335], ["W", "4j", 0.5, 0, 0.166], ["Cr", "4h", 0, 0.2481, 0.5], ["Cr", "8l", 0, 0.251, 0.1677]], "relaxed_in": "r²SCAN", "starting_structure": "a calculated one from the Alexandria database"}, "values": {"filled_shells": {"Ti 3d": {"electrons_per_atom": 2.8, "centre_eV": -1.75, "lower_mark_eV": -4.0, "upper_mark_eV": -0.4}, "W 5d": {"electrons_per_atom": 4.9, "centre_eV": -2.8, "lower_mark_eV": -4.6, "upper_mark_eV": -1.1}, "Cr 3d": {"electrons_per_atom": 5.2, "centre_eV": -1.95, "lower_mark_eV": -4.1, "upper_mark_eV": -0.5}}, "states_at_the_fermi_level_per_eV_per_atom": 0.4, "mean_states_per_eV_per_atom_in_ranges_from_the_fermi_level": {"−1.5 to 0 eV": 1.2, "−0.3 to 0 eV": 0.67, "0 to 0.3 eV": 0.36, "0 to 1.5 eV": 0.62}, "shares_at_the_fermi_level_percent": {"Cr 3d": 58, "W 5d": 16, "Ti 3d": 7, "the rest": 18}, "states_at_the_fermi_level_per_eV_per_atom_of_its_element": {"Ti 3d": 0.34, "W 5d": 0.16, "Cr 3d": 0.46}}, "ground_state": {"method": "r²SCAN", "program": "our DFT code", "energy_above_hull_meV_per_atom": 147, "magnetic_order": "ferromagnetic", "kind_of_order_is_decided_in_this_method": false}, "notes_on_the_results": {"notes": ["Within 1.5 eV of the Fermi level the density of states, per eV and atom and averaged over about 0.1 eV, is highest (1.69) at −1.30 eV. Within 1.5 eV of the Fermi level it is lowest (0.36) at +0.30 eV.", "The remaining notes are on the crystal's structure and ground state.", "The magnetic order is undecided, since the lowest states are too close to rank with confidence."]}, "run_times": {"this_property": ["Our DFT code, r²SCAN single point with density of states (12 atoms, 9×9×9 k-mesh, 16×16×16 k-mesh for the density of states, spin-polarised): 2.4 min on 16 vCPUs (AMD EPYC)."]}}